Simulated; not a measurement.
{"material": "amorphous SiO₂/largely crystalline HfO₂ with an oxide layer of 75% B and 25% Tm", "family": "dipole layers between amorphous silica and largely crystalline hafnia", "design": {"dopant": "Tm", "codopant": "B", "share": 75}, "added_cations_1e14_per_cm2": {"B": 5.44, "Tm": 1.81}, "method": "Learned potentials made this structure. NEP89 quenched the two films, and PET-MAD relaxed them, and then, with every mass set to 25 u, melted the middle of the stack at 5000 K, held it at 3200 K for 4.5 ps, cooled it to 1400 K in 9 ps and then to 100 K, and relaxed it. r²SCAN in our DFT code at 500 eV (PAW, Γ point, dipole correction) then relaxed it for up to 12 steps, towards 0.12 eV/Å. Atoms tagged 0 stayed where the potentials put them, and those tagged 2 moved as one body. The undoped stacks' and crystalline oxides' values were calculated beforehand in our DFT code, with the same PAW files. A threshold shift is the vacuum step of a blank, which is the same stack with a layer of HfO₂, less this stack's. The learned potential is poor for open 4f shells, so it melted Lu in place of Tm, and only the DFT relaxation tells the two apart. There Tm is trivalent, with its 4f electrons held in the core, so their levels are left out of the gap.", "check_against_measurements": "This method missed its check: for six elements, differences between mean shifts were 0.32 V off, where 0.25 was allowed and predicting no change gives 0.44. That supports a large change's direction, and not its size. The other quantities are unchecked. No measured shift was compared for B. No measured shift was compared for Tm.", "limits": "There is no silicon channel, gate metal or fixed charge, and the layer was put at the interface by hand. The potentials have no explicit long-range electrostatics. PET-MAD's energies favour large dipoles more than r²SCAN's do, so it probably exaggerates differences between layers. The slab's free faces can set its gap. The melt's height is fixed by an assumed volume for each oxide, which the added thickness mostly repeats.", "note": "This is one small glass. Its step scatters from glass to glass by 0.6 to 1.2 V, depending on the layer, so only the mean of many is a prediction. A state's shares are as our DFT code divides it among the atoms, and another division would give other shares.", "caution": "Some of these results are doubtful; see the notes after them.", "zero_of_the_shifts": "The blank only adds HfO₂ to HfO₂, which should shift nothing, yet its vacuum step lies 0.26 ± 0.05 V from that of the stack with no layer, for an unknown cause. So the zero of these shifts is unsure by about that much, and those from the blank were mostly more negative than the measured ones. This layer's mean shift is negative from the blank and positive from the stack with no layer, so the calculation doesn't show which way it moves a threshold.", "threshold_shift_of_all_cells_V": {"mean": -0.228, "standard_error": 0.086, "cells": 127, "mean_from_the_stack_with_no_layer": 0.036}, "r2SCAN": {"vacuum_step_hafnia_less_silica_eV": -0.905, "slab_gap_eV": 4.087, "highest_filled_state_shares": {"Si": 0.0, "O": 0.96, "Hf": 0.04, "B": 0.0, "Tm": 0.0}, "lowest_empty_state_shares": {"Si": 0.01, "O": 0.4, "Hf": 0.58, "B": 0.0, "Tm": 0.0}, "threshold_shift_V": 0.054, "largest_force_left_eV_per_angstrom": 0.046, "dopants": {"B": {"effective_coordination_number": 3.25, "oxygen_bond_angstrom": 1.406, "share_of_its_oxygens_on_Si": 0.17, "share_of_its_oxygens_on_Hf": 0.72}, "Tm": {"effective_coordination_number": 4.99, "oxygen_bond_angstrom": 2.16, "share_of_its_oxygens_on_Si": 0.8, "share_of_its_oxygens_on_Hf": 0.3}}, "Si_O_Si_bridges": 40, "oxygens_on_one_Si": 16, "O_O_bonds": 0}, "structure_from_the_learned_potentials": {"cell_angstrom": [10.5, 10.5, 29.0], "elements": "Si O Si O O O O O O Si O O O O Si Si O Si O Si O O O O Si O Si Si O O Si O O Si Si Si O O O Si O Si O O O Si Si Si Si O O O O O O O O O O O Si Si O O Si O O Si O O O O O O O Hf Hf O O Hf O O O Hf O O Hf O Hf O O Hf O Hf O O Hf Hf O O Hf O O Hf O O O O Hf Hf Hf O O O O O Hf O Hf O O O O O O O O Hf Hf O O O Hf Hf Hf O O O O O O Hf Hf O B O O O Tm B O O B B O O B B O O O O Tm O", "tags": "00010100001101010001111001111001111101100101001000011001000111011110001111212111112121212121211111221211212122221112212222211211122122121222122211111111111111111111", "positions_angstrom": [[9.522, 5.212, 6.577], [1.116, 10.161, 7.788], [8.882, 2.516, 6.57], [1.582, 10.412, 11.709], [2.77, 6.05, 5.745], [5.932, 2.681, 13.896], [8.828, 3.955, 5.794], [6.67, 3.954, 9.143], [2.35, 8.626, 5.863], [1.227, 9.735, 6.198], [7.225, 9.763, 12.564], [6.641, 7.354, 11.934], [7.623, 1.512, 6.303], [3.708, 7.644, 10.419], [9.323, 7.994, 6.517], [3.593, 4.582, 9.257], [2.025, 3.406, 5.482], [4.542, 7.228, 9.028], [2.175, 1.933, 7.533], [3.077, 0.325, 11.221], [6.943, 4.534, 12.187], [0.626, 1.481, 9.804], [0.689, 0.134, 17.557], [5.944, 7.46, 8.209], [6.15, 8.318, 6.829], [6.27, 2.014, 10.952], [7.801, 8.389, 11.652], [9.015, 9.144, 8.99], [2.972, 0.462, 9.607], [8.635, 5.38, 7.945], [1.447, 2.0, 6.076], [8.731, 0.135, 14.208], [5.188, 0.237, 14.68], [2.534, 6.574, 11.188], [8.533, 4.52, 11.94], [3.217, 3.158, 12.762], [1.71, 0.561, 5.355], [4.232, 3.153, 9.645], [4.294, 9.915, 11.776], [3.375, 7.465, 6.313], [9.518, 6.581, 5.735], [5.807, 4.238, 13.283], [7.717, 8.217, 6.409], [4.774, 5.664, 9.316], [3.365, 7.484, 7.938], [2.111, 4.739, 6.459], [10.288, 7.056, 12.396], [8.258, 4.146, 8.92], [6.875, 0.624, 7.47], [3.033, 4.495, 7.754], [9.944, 7.774, 8.023], [5.774, 5.337, 14.456], [9.664, 0.8, 12.091], [5.924, 9.937, 6.922], [8.842, 2.826, 8.168], [10.146, 9.692, 9.995], [4.935, 7.755, 5.858], [0.576, 4.932, 6.957], [10.242, 9.147, 5.829], [9.235, 5.948, 11.898], [0.208, 0.37, 10.938], [5.799, 2.667, 9.584], [5.98, 1.523, 8.462], [7.931, 8.522, 10.034], [2.221, 0.089, 17.078], [8.868, 4.0, 10.441], [1.021, 7.167, 11.316], [1.67, 0.915, 8.685], [10.326, 1.927, 6.199], [8.086, 10.448, 8.315], [2.484, 5.182, 10.316], [0.22, 6.781, 13.899], [4.736, 8.306, 14.625], [9.296, 8.366, 12.312], [1.47, 4.679, 23.64], [10.276, 10.085, 19.222], [8.475, 6.124, 22.11], [0.061, 4.084, 15.161], [4.858, 6.054, 19.987], [0.182, 6.284, 15.851], [4.82, 6.221, 17.128], [3.394, 2.907, 14.408], [6.718, 2.288, 21.634], [3.388, 5.568, 18.768], [1.463, 2.236, 23.578], [7.0, 9.204, 14.916], [3.219, 3.532, 23.217], [2.143, 6.354, 16.064], [6.72, 3.538, 23.221], [6.699, 4.799, 18.5], [4.973, 9.93, 23.637], [5.337, 10.277, 18.424], [10.217, 7.531, 21.619], [1.364, 2.615, 14.753], [1.631, 5.682, 19.865], [10.355, 5.382, 17.585], [6.539, 5.385, 16.351], [3.593, 7.693, 16.242], [6.723, 10.258, 21.824], [8.476, 9.936, 23.635], [3.11, 8.716, 19.869], [3.223, 5.002, 21.825], [9.024, 1.068, 19.945], [6.695, 6.783, 19.355], [10.22, 10.258, 21.813], [0.917, 1.197, 20.017], [3.218, 2.281, 21.629], [9.113, 3.761, 13.3], [4.973, 0.873, 22.115], [10.223, 8.785, 23.203], [1.471, 0.87, 22.102], [10.212, 2.285, 21.623], [9.594, 7.808, 16.531], [2.668, 1.482, 16.275], [1.237, 8.967, 19.936], [8.471, 2.243, 23.586], [4.973, 6.121, 22.114], [1.633, 3.352, 12.866], [3.224, 8.784, 23.207], [6.733, 7.536, 21.628], [3.227, 7.53, 21.624], [3.225, 10.254, 21.816], [4.967, 4.682, 23.645], [2.462, 9.322, 16.134], [8.432, 5.03, 15.324], [1.472, 7.488, 23.572], [5.38, 8.617, 19.502], [10.212, 5.101, 19.438], [5.68, 2.992, 18.611], [8.483, 7.492, 23.585], [6.722, 5.009, 21.831], [4.407, 4.169, 12.402], [8.471, 0.877, 22.108], [1.472, 6.116, 22.106], [4.83, 1.986, 15.583], [4.966, 2.239, 23.591], [8.501, 6.134, 19.993], [4.978, 7.489, 23.583], [8.472, 4.687, 23.642], [10.222, 5.003, 21.821], [10.088, 3.193, 19.407], [6.728, 8.786, 23.213], [10.218, 3.532, 23.213], [1.474, 9.93, 23.628], [10.211, 2.013, 20.145], [3.889, 3.67, 18.567], [3.292, 10.331, 18.408], [0.311, 1.133, 14.171], [4.749, 7.898, 12.555], [8.638, 7.965, 17.471], [5.308, 1.262, 19.782], [5.708, 3.59, 16.51], [9.275, 4.276, 14.574], [7.687, 9.812, 13.944], [3.036, 7.566, 18.316], [7.477, 7.122, 17.459], [9.743, 0.681, 13.465], [5.571, 9.373, 15.234], [8.724, 8.85, 18.522], [3.55, 1.727, 12.009], [3.188, 6.557, 12.634], [5.82, 1.372, 17.278], [5.74, 0.924, 12.538], [5.29, 9.24, 16.654]]}, "structure_after_r2SCAN": {"cell_angstrom": [10.5, 10.5, 29.0], "elements": "Si O Si O O O O O O Si O O O O Si Si O Si O Si O O O O Si O Si Si O O Si O O Si Si Si O O O Si O Si O O O Si Si Si Si O O O O O O O O O O O Si Si O O Si O O Si O O O O O O O Hf Hf O O Hf O O O Hf O O Hf O Hf O O Hf O Hf O O Hf Hf O O Hf O O Hf O O O O Hf Hf Hf O O O O O Hf O Hf O O O O O O O O Hf Hf O O O Hf Hf Hf O O O O O O Hf Hf O B O O O Tm B O O B B O O B B O O O O Tm O", "tags": "00010100001101010001111001111001111101100101001000011001000111011110001111212111112121212121211111221211212122221112212222211211122122121222122211111111111111111111", "positions_angstrom": [[9.522, 5.212, 6.577], [1.116, 10.161, 7.788], [8.882, 2.516, 6.57], [1.602, 10.419, 11.697], [2.77, 6.05, 5.745], [5.988, 2.746, 13.806], [8.828, 3.955, 5.794], [6.67, 3.954, 9.143], [2.35, 8.626, 5.863], [1.227, 9.735, 6.198], [7.3, 9.797, 12.541], [6.7, 7.376, 11.937], [7.623, 1.512, 6.303], [3.724, 7.653, 10.406], [9.323, 7.994, 6.517], [3.599, 4.58, 9.251], [2.025, 3.406, 5.482], [4.542, 7.228, 9.028], [2.175, 1.933, 7.533], [3.097, 0.328, 11.211], [6.996, 4.578, 12.096], [0.638, 1.502, 9.797], [0.794, 0.25, 17.456], [5.944, 7.46, 8.209], [6.15, 8.318, 6.829], [6.309, 2.03, 10.936], [7.844, 8.419, 11.644], [9.026, 9.159, 8.986], [2.979, 0.465, 9.596], [8.635, 5.38, 7.945], [1.447, 2.0, 6.076], [8.829, 0.151, 14.198], [5.278, 0.33, 14.649], [2.539, 6.586, 11.155], [8.585, 4.562, 11.878], [3.273, 3.195, 12.697], [1.71, 0.561, 5.355], [4.236, 3.15, 9.632], [4.318, 9.913, 11.747], [3.375, 7.465, 6.313], [9.518, 6.581, 5.735], [5.852, 4.289, 13.181], [7.717, 8.217, 6.409], [4.778, 5.663, 9.311], [3.365, 7.484, 7.938], [2.111, 4.739, 6.459], [10.322, 7.084, 12.297], [8.258, 4.146, 8.92], [6.875, 0.624, 7.47], [3.033, 4.495, 7.754], [9.944, 7.774, 8.023], [5.82, 5.412, 14.33], [9.717, 0.866, 12.09], [5.924, 9.937, 6.922], [8.842, 2.826, 8.168], [10.151, 9.724, 9.985], [4.935, 7.755, 5.858], [0.576, 4.932, 6.957], [10.242, 9.147, 5.829], [9.261, 6.002, 11.768], [0.228, 0.392, 10.933], [5.803, 2.669, 9.58], [5.98, 1.523, 8.462], [7.945, 8.534, 10.023], [2.334, 0.207, 16.998], [8.916, 3.984, 10.405], [1.046, 7.222, 11.218], [1.67, 0.915, 8.685], [10.326, 1.927, 6.199], [8.086, 10.448, 8.315], [2.486, 5.188, 10.297], [0.276, 6.76, 13.774], [4.796, 8.413, 14.55], [9.347, 8.404, 12.28], [1.633, 4.803, 23.495], [10.397, 10.188, 19.117], [8.638, 6.248, 21.965], [0.134, 4.163, 15.09], [5.034, 6.162, 19.852], [0.235, 6.397, 15.747], [4.883, 6.282, 16.985], [3.47, 3.0, 14.339], [6.881, 2.412, 21.489], [3.561, 5.658, 18.658], [1.626, 2.36, 23.432], [7.069, 9.257, 14.885], [3.382, 3.655, 23.071], [2.196, 6.472, 15.95], [6.883, 3.662, 23.075], [6.844, 4.939, 18.348], [5.136, 10.054, 23.491], [5.482, 10.392, 18.319], [10.38, 7.655, 21.474], [1.44, 2.704, 14.712], [1.779, 5.79, 19.728], [10.414, 5.512, 17.473], [6.632, 5.504, 16.234], [3.645, 7.792, 16.16], [6.886, 10.382, 21.678], [8.639, 10.06, 23.489], [3.245, 8.85, 19.746], [3.386, 5.126, 21.679], [9.167, 1.195, 19.815], [6.852, 6.931, 19.239], [10.383, 10.381, 21.668], [1.066, 1.305, 19.873], [3.381, 2.405, 21.483], [9.178, 3.835, 13.237], [5.136, 0.997, 21.969], [10.386, 8.909, 23.057], [1.634, 0.994, 21.956], [10.375, 2.409, 21.478], [9.668, 7.95, 16.38], [2.781, 1.605, 16.211], [1.375, 9.077, 19.797], [8.634, 2.367, 23.441], [5.136, 6.244, 21.968], [1.686, 3.378, 12.801], [3.388, 8.907, 23.061], [6.896, 7.66, 21.483], [3.39, 7.654, 21.479], [3.388, 10.378, 21.671], [5.13, 4.806, 23.499], [2.555, 9.442, 16.046], [8.534, 5.177, 15.212], [1.636, 7.612, 23.427], [5.521, 8.732, 19.39], [10.362, 5.21, 19.322], [5.869, 3.101, 18.487], [8.646, 7.616, 23.44], [6.885, 5.133, 21.686], [4.456, 4.201, 12.294], [8.634, 1.001, 21.963], [1.635, 6.24, 21.961], [4.934, 2.099, 15.514], [5.129, 2.362, 23.445], [8.655, 6.253, 19.856], [5.141, 7.613, 23.438], [8.635, 4.81, 23.496], [10.385, 5.127, 21.675], [10.253, 3.304, 19.259], [6.891, 8.91, 23.067], [10.382, 3.656, 23.067], [1.637, 10.054, 23.482], [10.37, 2.128, 20.001], [4.076, 3.763, 18.432], [3.423, 10.457, 18.303], [0.378, 1.222, 14.161], [4.78, 7.874, 12.525], [8.714, 8.106, 17.323], [5.448, 1.379, 19.668], [5.879, 3.681, 16.395], [9.364, 4.381, 14.491], [7.775, 9.843, 13.922], [3.178, 7.657, 18.224], [7.55, 7.273, 17.316], [9.82, 0.738, 13.461], [5.638, 9.457, 15.187], [8.813, 8.974, 18.392], [3.591, 1.729, 11.992], [3.174, 6.559, 12.605], [5.984, 1.468, 17.167], [5.767, 0.917, 12.509], [5.356, 9.324, 16.589]]}, "notes_on_the_results": {"known_limit": "Where our DFT code holds a lanthanide's 4f shell in the core, it uses pslibrary's PAW files with an added f projector. That projector was set by agreement with VASP, so a repeat in VASP isn't wholly independent. "}, "run_times": ["melt and quench of 2 cells with the learned potential PET-MAD, 64 runs (164 atoms): 2,099 to 4,952 s each on 4 vCPUs (AMD EPYC, Intel Xeon).", "r²SCAN relaxation in our DFT code, 128 runs (164 atoms): 104 to 811 s each on 16 vCPUs (AMD EPYC, Intel Xeon).", "HSE06 single point in our DFT code, 4 runs (164 atoms): 453 to 1,046 s each on 16 vCPUs (AMD EPYC, Intel Xeon)."]}